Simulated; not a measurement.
{"formula": "ScRhPdAl", "space_group": "F-43m", "property": "orbital make-up of the electronic states", "method": {"name": "r²SCAN, with Löwdin's projections of the states", "program": "our DFT code", "known_error": "In our tests on 61 crystals, our DFT code and VASP agreed within 0.05 eV on a centre and 1 point on a share nine times in ten, but another choice of orbitals often changes a share by 10 to 60% of itself, and typically moves a centre by 0.1 eV, or by 0.3 for an early metal's d and 0.7 for a metal's p."}, "notes": ["Our DFT code projects the states on free atoms' orbitals, made orthogonal by Löwdin's method, and our own script averages over energy, so counts and shares are approximate.", "A shell's centre is the mean energy of the middle 80% of its filled states, over all its element's atoms, and its marks are the means around their 10% and 90% points. Its count includes its share of the bonds, so a formally empty shell has one too.", "Energies are from the Fermi level, and states are counted down to −12 eV, or −17 for Sc 3d and Al 3p. A shell may have gaps between its marks, so its centre is a mean and needn't be a level. Weight in a distant band can pull a mark far out, and the centre too.", "Densities of states are of both spins, and are converged to about 5%, except beside narrow peaks and in dips. Those at the Fermi level are averaged over about 0.1 eV, so beside a steep edge they take in its tail.", "The rest of the states lies in shells that aren't named, such as most elements' outer s, or in no orbital, as between the atoms. Most metals' empty p shells aren't projected on, so their neighbours' counts and shares take in part of that weight.", "The d shell of Sc is wide enough to take in part of the neighbours' states, so its weight in the filled states and at the Fermi level can be too high."], "values": {"filled_shells": {"Sc 3d": {"electrons_per_atom": 1.8, "centre_eV": -2.97, "lower_mark_eV": -5.6, "upper_mark_eV": -0.4}, "Rh 4d": {"electrons_per_atom": 8.5, "centre_eV": -2.85, "lower_mark_eV": -4.7, "upper_mark_eV": -1.6}, "Pd 4d": {"electrons_per_atom": 9.3, "centre_eV": -4.02, "lower_mark_eV": -5.2, "upper_mark_eV": -2.4}, "Al 3p": {"electrons_per_atom": 2.3, "centre_eV": -3.44, "lower_mark_eV": -5.5, "upper_mark_eV": -0.5}}, "states_at_the_fermi_level_per_eV_per_atom": 0.58, "mean_states_per_eV_per_atom_in_ranges_from_the_fermi_level": {"−1.5 to 0 eV": 0.36, "−0.3 to 0 eV": 0.69, "0 to 0.3 eV": 0.58, "0 to 1.5 eV": 0.52}, "shares_at_the_fermi_level_percent": {"Rh 4d": 26, "Sc 3d": 22, "Al 3p": 22, "Pd 4d": 15, "the rest": 14}, "states_at_the_fermi_level_per_eV_per_atom_of_its_element": {"Sc 3d": 0.52, "Rh 4d": 0.62, "Pd 4d": 0.35, "Al 3p": 0.52}}, "structure": {"cell": {"a": 6.265}, "sites": [["Sc", "4a", 0, 0, 0], ["Rh", "4c", 0.25, 0.25, 0.25], ["Pd", "4d", 0.75, 0.75, 0.75], ["Al", "4b", 0.5, 0.5, 0.5]], "relaxed_in": "r²SCAN", "starting_structure": "a calculated one from the Alexandria database"}, "ground_state": {"method": "r²SCAN", "program": "our DFT code", "energy_above_hull_meV_per_atom": 46, "magnetic_order": "none"}, "notes_on_the_results": {"notes": ["Within 1.5 eV of the Fermi level the density of states, per eV and atom and averaged over about 0.1 eV, is highest (0.73) at −0.20 eV. It stays above half of that from −0.38 to +1.48 eV. Within 1.5 eV of the Fermi level it is lowest (0.13) at −0.60 eV."]}, "run_times": {"this_property": ["Our DFT code, r²SCAN single point with density of states (4 atoms, 10×10×10 k-mesh, 18×18×18 k-mesh for the density of states): 20 s on 4 vCPUs (AMD EPYC)."]}}